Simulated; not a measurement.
{"formula": "NaMg4As3", "space_group": "R-3m", "property": "electric field gradients and quadrupole couplings", "method": {"name": "r²SCAN", "program": "dft", "known_error": "In our tests on 74 crystals, 83 quadrupole couplings of various elements lay typically 10% from the measured ones, and within 25% four times in five, though small ones can be far off."}, "notes": ["The gradients are for atoms at rest. Vzz is the tensor's principal value of largest size. A coupling is the size of eQVzz/h, for the isotope's tabulated quadrupole moment Q (Stone, IAEA, INDC(NDS)-0833, 2021). A site's number counts its element's sites in the structure's order.", "The remaining notes are on the crystal's structure and ground state.", "The gap in r²SCAN is typically 20 to 30% too narrow, by our tests."], "values": {"sites": {"Na": {"Vzz_1e21_V_per_m2": -0.118, "asymmetry": 0.0, "isotope": "23Na", "quadrupole_coupling_size_MHz": 0.297, "highest_NQR_line_MHz": 0.148}, "Mg1": {"Vzz_1e21_V_per_m2": -1.64, "asymmetry": 0.0, "isotope": "25Mg", "quadrupole_coupling_size_MHz": 7.89, "highest_NQR_line_MHz": 2.37}, "Mg2": {"Vzz_1e21_V_per_m2": 2.97, "asymmetry": 0.0, "isotope": "25Mg", "quadrupole_coupling_size_MHz": 14.3, "highest_NQR_line_MHz": 4.29}, "As1": {"Vzz_1e21_V_per_m2": -1.93, "asymmetry": 0.0, "Vzz_axis": "along c", "isotope": "75As", "quadrupole_coupling_size_MHz": 14.5, "highest_NQR_line_MHz": 7.25}, "As2": {"Vzz_1e21_V_per_m2": 4.51, "asymmetry": 0.0, "Vzz_axis": "along c (towards a neighbouring Mg)", "isotope": "75As", "quadrupole_coupling_size_MHz": 33.9, "highest_NQR_line_MHz": 16.9}}}, "structure": {"cell": {"a": 4.381, "c": 33.428}, "sites": [["Na", "3a", 0, 0, 0], ["Mg", "6c", 0, 0, 0.1999], ["Mg", "6c", 0, 0, 0.4052], ["As", "3b", 0, 0, 0.5], ["As", "6c", 0, 0, 0.2764]], "relaxed_in": "r²SCAN", "starting_structure": "a calculated one, made by putting other elements into a structure from the Materials Project or the Crystallography Open Database and relaxing it with the learned potential PET-OMat"}, "ground_state": {"method": "r²SCAN", "program": "dft", "energy_above_hull_meV_per_atom": 24, "magnetic_order": "none"}, "notes_on_the_results": {"notes": ["By Löwdin's projections, As1's p orbital along the axis of Vzz holds 1.71 electrons, and the two across it 1.67 each on average; As2's p orbital along the axis of Vzz holds 1.62 electrons, and the two across it 1.67 each on average. These counts move charge from anions to cations, so they compare only between sites with like neighbours, and to about 0.03 electron. In our tests an imbalance of under 0.2 electron followed the gradient poorly."]}, "run_times": {"this_property": ["r²SCAN single point with electric field gradients (8 atoms, 338 k-points): 15 s on 4 vCPUs (Intel Xeon).", "r²SCAN single point (8 atoms, 338 k-points): 20 s on 4 vCPUs (Intel Xeon).", "Together these used 2.3 vCPU-minutes."]}}